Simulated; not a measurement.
{"formula": "C16H22Br2N2", "space_group": "P-1", "property": "spin–orbit splittings at the band edges", "method": {"name": "r²SCAN with spin–orbit coupling", "program": "dft", "known_error": "In our tests on 11 semiconductors with no atom heavier than tellurium, r²SCAN's split-off energies were typically 5% under the measured ones (in Carrier and Wei, arXiv:cond-mat/0403409), while its gaps are usually too narrow, and its spin splittings have had only one test against measurement (Sakano et al., arXiv:1205.3005)."}, "notes": ["The bands, and so the gap, were made self-consistent with spin–orbit coupling, with no atom moved.", "The crystal has an inversion, which with time reversal keeps every level twofold, so no band's spins are split.", "Coordinates of k are in the reciprocal axes of the conventional cell.", "The remaining notes are on the crystal's structure and ground state.", "In a crystal of molecules, the gap in r²SCAN+rVV10 was typically 35 to 45% narrower than by G₀W₀ in our tests."], "values": {"r²SCAN_gap_without_the_coupling_eV": 2.59, "r²SCAN_gap_with_the_coupling_eV": 2.52, "valence_top_at": "zone-boundary point k = (−0.5, 0.5, 0.5)", "conduction_bottom_at": "zone-boundary point k = (0, 0.5, −0.5)", "valence_spin_splitting_meV": 0, "valence_spin_splitting_coefficient_α_eV_Å": 0, "conduction_spin_splitting_meV": 0, "conduction_spin_splitting_coefficient_α_eV_Å": 0}, "structure": {"cell": {"a": 7.348, "b": 7.644, "c": 8.182, "alpha": 94.82, "beta": 115.85, "gamma": 103.79}, "sites": [["C", "2i", 0.0181, 0.2728, 0.0423], ["C", "2i", 0.0442, 0.5627, 0.4493], ["C", "2i", 0.0604, 0.078, 0.2626], ["C", "2i", 0.07, 0.8488, 0.8757], ["C", "2i", 0.2329, 0.318, 0.0982], ["C", "2i", 0.2735, 0.1254, 0.3126], ["C", "2i", 0.2805, 0.5933, 0.5144], ["C", "2i", 0.4147, 0.7116, 0.7105], ["H", "2i", 0.0048, 1.0176, 0.6719], ["H", "2i", 0.0141, 0.6953, 0.4656], ["H", "2i", 0.043, 0.497, 0.7002], ["H", "2i", 0.0823, 0.6708, 0.0673], ["H", "2i", 0.2397, 0.8877, 0.9222], ["H", "2i", 0.3136, 0.4117, 0.0419], ["H", "2i", 0.3126, 0.4606, 0.5138], ["H", "2i", 0.3275, 0.6603, 0.4195], ["H", "2i", 0.3839, 0.0735, 0.4184], ["H", "2i", 0.3896, 0.6431, 0.8137], ["H", "2i", 0.3826, 0.8439, 0.7194], ["N", "2i", 0.3556, 0.2429, 0.2308], ["Br", "2i", 0.4409, 0.2128, 0.785]], "relaxed_in": "r²SCAN+rVV10", "starting_structure": "a measured one from the Crystallography Open Database"}, "ground_state": {"method": "r²SCAN+rVV10", "program": "dft", "energy_above_hull_meV_per_atom": 158, "magnetic_order": "none"}, "notes_on_the_results": {"notes": ["Without the coupling, neither edge is a threefold level that lies clear of the other bands, so no split-off energy is given.", "The remaining notes are on the crystal's structure and ground state.", "Its volume ends 6% smaller than in the measured structure from which it began. The calculation leaves out thermal and zero-point expansion."]}, "run_times": {"this_property": ["r²SCAN single point, 2 runs (42 atoms): 6 s (3×3×3 k-mesh) and 11 s (100 k-points) on 16 vCPUs (AMD EPYC).", "r²SCAN single point with band energies, 3 runs (42 atoms, 3×3×3 k-mesh): from 10 s (bands at 30 k-points) to 15 s (bands at 125 k-points) on 16 vCPUs (AMD EPYC), summing to 36 s.", "r²SCAN+SOC single point with band energies (42 atoms, 3×3×3 k-mesh, with a search for the band edges over many further k-points): 16 s on 16 vCPUs (AMD EPYC).", "Together these used 18 vCPU-minutes."]}}